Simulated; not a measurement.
{"formula": "Pd5Zn2Al", "space_group": "Pbam", "property": "orbital make-up of the electronic states", "method": {"name": "r²SCAN, with Löwdin's projections of the states", "program": "our DFT code", "known_error": "In our tests on 61 crystals, our DFT code and VASP agreed within 0.05 eV on a centre and 1 point on a share nine times in ten, but another choice of orbitals often changes a share by 10 to 60% of itself, and typically moves a centre by 0.1 eV, or by 0.3 for an early metal's d and 0.7 for a metal's p."}, "notes": ["Our DFT code projects the states on free atoms' orbitals, made orthogonal by Löwdin's method, and our own script averages over energy, so counts and shares are approximate.", "A shell's centre is the mean energy of the middle 80% of its filled states, over all its element's atoms, and its marks are the means around their 10% and 90% points. Its count includes its share of the bonds, so a formally empty shell has one too.", "In our tests against measurement (in arXiv:1505.05245 and arXiv:2007.11150), r²SCAN put the d states of Zn and Cd 1.6 to 3.2 eV too high.", "Energies are from the Fermi level, and states are counted down to −12 eV, or −17 for Zn 3d and Al 3p. A shell may have gaps between its marks, so its centre is a mean and needn't be a level. Weight in a distant band can pull a mark far out, and the centre too.", "Densities of states are of both spins, and are converged to about 5%, except beside narrow peaks and in dips. Those at the Fermi level are averaged over about 0.1 eV, so beside a steep edge they take in its tail.", "The rest of the states lies in shells that aren't named, such as most elements' outer s, or in no orbital, as between the atoms. Most metals' empty p shells aren't projected on, so their neighbours' counts and shares take in part of that weight."], "values": {"filled_shells": {"Pd 4d": {"electrons_per_atom": 9.5, "centre_eV": -3.03, "lower_mark_eV": -5.1, "upper_mark_eV": -1.4}, "Zn 3d": {"electrons_per_atom": 10.0, "centre_eV": -7.2, "lower_mark_eV": -7.4, "upper_mark_eV": -6.4}, "Al 3p": {"electrons_per_atom": 2.2, "centre_eV": -3.87, "lower_mark_eV": -6.8, "upper_mark_eV": -0.6}}, "states_at_the_fermi_level_per_eV_per_atom": 0.25, "mean_states_per_eV_per_atom_in_ranges_from_the_fermi_level": {"−1.5 to 0 eV": 0.61, "−0.3 to 0 eV": 0.28, "0 to 0.3 eV": 0.22, "0 to 1.5 eV": 0.27}, "shares_at_the_fermi_level_percent": {"Pd 4d": 43, "Al 3p": 20, "Zn 3d": 1, "the rest": 36}, "states_at_the_fermi_level_per_eV_per_atom_of_its_element": {"Pd 4d": 0.17, "Zn 3d": 0.009, "Al 3p": 0.41}}, "structure": {"cell": {"a": 5.364, "b": 10.362, "c": 4.1}, "sites": [["Pd", "2a", 0, 0, 0], ["Pd", "4g", 0.107, 0.2663, 0], ["Pd", "4h", 0.1771, 0.6084, 0.5], ["Zn", "4h", 0.1605, 0.8628, 0.5], ["Al", "2c", 0, 0.5, 0]], "relaxed_in": "r²SCAN", "starting_structure": "a calculated one from the Alexandria database"}, "ground_state": {"method": "r²SCAN", "program": "our DFT code", "energy_above_hull_meV_per_atom": 0, "magnetic_order": "none"}, "notes_on_the_results": {"notes": ["Within 1.5 eV of the Fermi level the density of states, per eV and atom and averaged over about 0.1 eV, is highest (1.30) at the lower end of that range. Within 1.5 eV of the Fermi level it is lowest (0.21) at +0.25 eV."]}, "run_times": {"this_property": ["Our DFT code, r²SCAN single point with density of states (16 atoms, 252 k-points, 1,344-point k-mesh for the density of states): 44 s on 16 vCPUs (AMD EPYC)."]}}